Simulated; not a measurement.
{"formula": "CaLa2Ga6", "space_group": "P6/mmm", "property": "orbital make-up of the electronic states", "method": {"name": "r²SCAN, with Löwdin's projections of the states", "program": "our DFT code", "known_error": "In our tests on 61 crystals, our DFT code and VASP agreed within 0.05 eV on a centre and 1 point on a share nine times in ten, but another choice of orbitals often changes a share by 10 to 60% of itself, and typically moves a centre by 0.1 eV, or by 0.3 for an early metal's d and 0.7 for a metal's p."}, "notes": ["Our DFT code projects the states on free atoms' orbitals, made orthogonal by Löwdin's method, and our own script averages over energy, so counts and shares are approximate.", "A shell's centre is the mean energy of the middle 80% of its filled states, over all its element's atoms, and its marks are the means around their 10% and 90% points. Its count includes its share of the bonds, so a formally empty shell has one too.", "Energies are from the Fermi level, and states are counted down to −12 eV, or −17 for La 5d, Ga 4s and Ga 4p. A shell may have gaps between its marks, so its centre is a mean and needn't be a level. Weight in a distant band can pull a mark far out, and the centre too.", "Densities of states are of both spins, and are converged to about 5%, except beside narrow peaks and in dips. Those at the Fermi level are averaged over about 0.1 eV, so beside a steep edge they take in its tail.", "The rest of the states lies in shells that aren't named, such as most elements' outer s, or in no orbital, as between the atoms. Most metals' empty p shells aren't projected on, so their neighbours' counts and shares take in part of that weight.", "The empty d shell of Ca is projected on for the shares, and not for the counts.", "The d shells of Ca and La are wide enough to take in part of the neighbours' states, so their weight in the filled states and at the Fermi level can be too high.", "The f shell of La is empty in the free atom, so its count is mixed in from other states, and its weight in the filled states and at the Fermi level depends much on the projection."], "values": {"filled_shells": {"La 5d": {"electrons_per_atom": 2.0, "centre_eV": -1.83, "lower_mark_eV": -6.7, "upper_mark_eV": -0.2}, "La 4f": {"electrons_per_atom": 0.1, "centre_eV": -1.51, "lower_mark_eV": -4.8, "upper_mark_eV": -0.2}, "Ga 4s": {"electrons_per_atom": 1.0, "centre_eV": -6.69, "lower_mark_eV": -8.7, "upper_mark_eV": -3.2}, "Ga 4p": {"electrons_per_atom": 2.4, "centre_eV": -2.32, "lower_mark_eV": -6.7, "upper_mark_eV": -0.5}}, "states_at_the_fermi_level_per_eV_per_atom": 0.46, "mean_states_per_eV_per_atom_in_ranges_from_the_fermi_level": {"−1.5 to 0 eV": 0.66, "−0.3 to 0 eV": 0.51, "0 to 0.3 eV": 0.38, "0 to 1.5 eV": 0.33}, "shares_at_the_fermi_level_percent": {"La 5d": 43, "Ga 4p": 39, "Ca 3d": 10, "La 4f": 3, "Ga 4s": 2, "the rest": 2}, "states_at_the_fermi_level_per_eV_per_atom_of_its_element": {"Ca 3d": 0.4, "La 5d": 0.89, "La 4f": 0.064, "Ga 4s": 0.017, "Ga 4p": 0.27}}, "structure": {"cell": {"a": 7.406, "c": 4.477}, "sites": [["Ca", "1a", 0, 0, 0], ["La", "2c", "1/3", "2/3", 0], ["Ga", "6k", 0.3332, 0, 0.5]], "relaxed_in": "r²SCAN", "starting_structure": "a calculated one from the Alexandria database"}, "ground_state": {"method": "r²SCAN", "program": "our DFT code", "energy_above_hull_meV_per_atom": 11, "magnetic_order": "none"}, "notes_on_the_results": {"notes": ["Within 1.5 eV of the Fermi level the density of states, per eV and atom and averaged over about 0.1 eV, is highest (0.97) at −0.75 eV. It stays above half of that from −1.73 to −0.43 eV, which reaches beyond those 1.5 eV. Within 1.5 eV of the Fermi level it is lowest (0.23) at +1.20 eV."]}, "run_times": {"this_property": ["Our DFT code, r²SCAN single point with density of states, 2 runs (9 atoms, 288 k-points, 1,500-point k-mesh for the density of states): 13 to 14 s each on 16 vCPUs (AMD EPYC).", "Of these, the runs added for the analysis of the shells (methods run: r²SCAN) used 3.5 vCPU-minutes.", "Of these, the runs added for the analysis of the Fermi level (methods run: r²SCAN) used 3.7 vCPU-minutes.", "A calculation may also rest on runs that weren't added for it."]}}